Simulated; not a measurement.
{"fragment": "Ru(Me-amd)2(CO)2", "formula": "RuC10H18N4O2", "covered_by": "O*, 8 in the cell, or 5.0 a nm²", "abbreviations": {"Me-amd": "N,N'-dimethylacetamidinate, C4H9N2"}, "face": "Ru(0001)", "about": "Part of a network of reactions for the thermal atomic layer deposition of Ru on itself. The slab was cut from the crystal at rev-vdW-DF2's lattice (a = 2.711, c = 4.276 Å), and is 6.4 Å thick, with its lowest 50% of atoms held. In rev-vdW-DF2's tests of this slab with Cl, CO and an adatom, a finer k-mesh than the energies' moved an energy of adsorption by up to 0.01 eV (0.5%), a wider cell (where the site was the same) by 0.01 eV (0.6%), and more held layers by 0.07 eV (3.3%), where the percentages are of those energies' mean size.", "method": "Plane-wave PAW DFT in our DFT code. rev-vdW-DF2 made the structures and vibrations, from starts that learned potentials proposed, and r²SCAN+rVV10, optB88-vdW and RPBE are single points on those structures. optB88-vdW is close kin to rev-vdW-DF2, so their agreement shows little. RPBE has no dispersion, so it binds large fragments too weakly, to the slab and to each other. A star marks what is adsorbed. Energies are electronic, with no zero-point energy unless they say so. PET-MAD ran with D3 dispersion. The slab is Ru100, with its lowest 50 atoms held, in a cell of 1.59 nm² by 27.5 Å, with a dipole correction. Its k-mesh is 2×2 shifted for structures and 3×3 shifted for energies, which are extrapolated from a Gaussian smearing of 0.2 eV. Each energy had a search for lower electronic states. rev-vdW-DF2's also tested for a magnet, and the other methods have spin only where it found one. In a bond or a structure the slab's atoms are marked (s) and the layer's (l), and z is from the slab's highest atom under the layer alone. Atoms count as bonded within 1.22 times the sum of their covalent radii plus 0.1 Å, and hollows of different stacking aren't told apart. Wavenumbers are with the slab held still, so by the reduced mass the stretch of a bond to one of its atoms is too low, by up to about half where that atom is much the lighter. The layer is held still too, so the stretch of a heavy atom's bond to one of its light atoms can be several times too low. The layer's copies are spectators, and whatever the equation names is added to them. Every structure has that same count, which stay whole on the slab but are arranged anew, and its energy is taken against the layer alone, as its own search arranged it, which needn't be the lowest way. What is added can squeeze the spectators into the rest of a small cell, which can cost more than on a wide face at this coverage. Only a metal atom that is added, bare or in a complex, may bond to spectators, and not if one of its ligands is their like. Any other bond to one counts as another species, and so as another step. Whether such a layer would form, or last at a process's temperature, isn't tested here.", "the_layer_alone_in_rev-vdW-DF2": {"copies_by_their_bonds": {"O to 3 Ru": 8}}, "known_errors": ["Against 9 binding energies of H, O and small molecules on Ru, Rh and Ir, derived from measurements, the mean absolute error was 0.33 eV (29% of the mean size) in rev-vdW-DF2, 0.49 (43%) in r²SCAN+rVV10, 0.33 (29%) in optB88-vdW and 0.29 (25%) in RPBE. In rev-vdW-DF2, all of them were too strong. RPBE's error is mostly that of NH₃ and two alkanes, which it binds too weakly or not at all. In rev-vdW-DF2, 7 differences between them of over 0.2 eV (0.61 on average) were 25% off, and 100% had the right sign. So rev-vdW-DF2 missed our pass mark (0.2 eV and 25%, with differences under 50% off and 85% right in sign). Trends between faces are barely tested. No measured case had a halogen, a precursor or a large ligand, or was on Mo or a compound.", "In all 26 whole reactions that were checked against tabulated enthalpies (of metal halides, carbonyls and RuO₄), all four methods put the way from the gaseous precursor to the film too far uphill, by a mean 1.6 to 1.9 eV a molecule (47% to 57% of the mean size). Their spread doesn't show this error, and how it's shared among the steps is unknown.", "That check is of clean faces. Among spectators only two values were checked, water's binding among O on Ru and CO's barrier to burning among O on Rh (with 0.44 of a layer, against the measured 0.5), and the mean absolute error was 0.18 eV (20% of the mean size) in rev-vdW-DF2, 0.33 (37%) in r²SCAN+rVV10, 0.18 (21%) in optB88-vdW and 0.27 (30%) in RPBE. These are too few for a pass.", "A lower arrangement may exist. A fragment that is no step's reactant has seldom had such a start.", "Of 161 random states and tops on covered faces, a search twice as long from another seed found one lower by over 0.1 eV for 29 (18%), by 1.12 eV at most, and only a higher one for 25. It found one for 1 of the 2 that had none.", "In 14 random cases with no spin in the narrower cells, VASP's r²SCAN+rVV10 gave the saddles' heights over their two ends within 0.008 eV of this program's on average (1.0% of their mean size), and 0.04 eV at worst."], "search": "The learned potential PET-MAD relaxed 56 starts, and then 64 changes to the lowest. The starts brought the free molecule down onto the layer or into a hole in it, or took its poses from the clean face, so a lower form may lie behind a barrier. One more had DFT's state on the clean face, held while the spectators settled. Another learned potential relaxed the lowest again. DFT relaxed 7 of the proposed structures.", "reaction": "Ru(Me-amd)2(CO)2(g) → Ru(Me-amd)2(CO)2*", "its_energy_eV": {"covered": {"rev-vdW-DF2": -3.83, "r²SCAN+rVV10": -4.55, "optB88-vdW": -3.75, "RPBE": 0.35, "range": "4.90 eV, 157% of their mean size (0.80 eV without RPBE)", "signs": "differ, but only by RPBE's"}, "clean": {"rev-vdW-DF2": -4.72, "r²SCAN+rVV10": -5.53, "optB88-vdW": -4.61, "RPBE": -0.78}}, "rise_from_the_clean_face_eV": {"rev-vdW-DF2": 0.89, "r²SCAN+rVV10": 0.98, "optB88-vdW": 0.86, "RPBE": 1.13, "range": "0.27 eV, 28% of their mean size (0.12 eV without RPBE)", "signs": "agree"}, "entrance": "PET-MAD pressed the molecule through the layer onto the slab and lifted it off in several ways, and DFT relaxed only the highest point of the lowest one or two, with the height of its centre held and springs that keep its bonds from stretching far, which can raise it. A point whose layer then moved by over 0.8 Å is passed over, so the easiest way in may be lower. It lay 1.9 Å from the slab, and at -0.83 eV against the free molecule in rev-vdW-DF2. So no clear barrier over the gas was seen, but the potential may hide one further in. In rev-vdW-DF2 it takes 1.1 eV/Å to hold it there, so it's on a steep slope, and the top lies elsewhere.", "in_rev-vdW-DF2": {"bonded": "Ru to 2 Ru; N to 1 Ru (×3); N to 2 Ru; C to 1 Ru", "bonded_on_the_clean_face": "Ru to 2 Ru; N to 1 Ru (×3); H to 1 Ru; N to 2 Ru; C to 1 Ru", "bonds_to_the_slab_Å": {"Ru1–Ru(s)": [2.76, 2.82], "N6–Ru(s)": [2.14], "N12–Ru(s)": [2.19], "N21–Ru(s)": [2.18, 2.23], "N27–Ru(s)": [2.14], "C34–Ru(s)": [2.01]}, "own_bonds_Å": {"C2–N6": 1.47, "N6–C7": 1.32, "C7–C8": 1.51, "Ru1–N12": 2.19, "C7–N12": 1.41, "N12–C13": 1.49, "C17–N21": 1.48, "Ru1–C22": 2.18, "N21–C22": 1.42, "C22–C23": 1.51, "Ru1–N27": 2.18, "C22–N27": 1.38, "N27–C28": 1.47, "Ru1–C32": 1.86, "C32–O33": 1.17, "Ru1–C34": 2.01, "C34–O35": 1.21}, "bader_charge_e": -0.67, "bader_charges_e": {"Ru1": 0.74, "C2": 0.3, "N6": -1.09, "C7": 0.93, "C8": 0.02, "N12": -1.01, "C13": 0.29, "C17": 0.31, "N21": -0.98, "C22": 0.68, "C23": 0.03, "N27": -1.01, "C28": 0.31, "C32": 0.85, "O33": -1.13, "C34": 0.65, "O35": -1.1}, "work_function_eV": {"the_layer_alone": 5.69, "with_it": 4.44}, "wavenumbers_cm-1": "52 61 80 88 91 104 106 122 131 140 148 154 166 194 199 206 219 224 234 241 253 266 281 285 307 309 342 380 401 407 409 418 427 443 451 489 498 511 523 531 546 564 571 587 599 754 778 916 938 986 999 1000 1006 1050 1063 1068 1078 1079 1085 1088 1091 1109 1117 1231 1249 1319 1335 1346 1355 1372 1391 1392 1396 1407 1413 1415 1418 1422 1430 1437 1444 1449 1465 1472 1496 1605 1919 2711 2910 2925 2929 2934 2937 2950 2972 2993 3003 3005 3005 3006 3013 3046 3047 3081 3115", "to_the_nearest_spectators_Å": ["H14–O(l) 2.34", "H3–O(l) 2.49", "H16–O(l) 2.74"], "structure_Å": "Ru1 0.00 0.00 2.33; C2 -3.80 2.63 2.83; H3 -4.66 2.26 2.25; H4 -3.82 2.13 3.81; H5 -3.93 3.71 2.97; N6 -2.56 2.35 2.08; C7 -1.43 2.42 2.77; C8 -1.47 2.84 4.22; H9 -0.50 2.78 4.71; H10 -1.84 3.87 4.28; H11 -2.17 2.21 4.79; N12 -0.20 2.18 2.15; C13 0.94 2.87 2.81; H14 1.86 2.64 2.26; H15 1.11 2.52 3.84; H16 0.80 3.96 2.80; C17 -3.42 -0.68 2.49; H18 -4.04 0.01 1.86; H19 -3.10 -0.05 3.34; H20 -4.08 -1.49 2.83; N21 -2.25 -1.20 1.75; C22 -1.27 -1.74 2.63; C23 -1.73 -2.33 3.94; H24 -2.30 -3.25 3.70; H25 -0.89 -2.60 4.58; H26 -2.38 -1.65 4.51; N27 -0.10 -2.16 2.03; C28 0.83 -2.97 2.83; H29 0.96 -2.57 3.85; H30 1.81 -2.95 2.34; H31 0.49 -4.02 2.87; C32 0.32 0.06 4.16; O33 0.55 0.08 5.30; C34 1.94 -0.08 1.82; O35 3.04 -0.18 2.32; Ru(s) -1.49 -0.16 -0.06; Ru(s) 1.32 -0.09 -0.09; Ru(s) -2.79 2.24 -0.04; Ru(s) -0.09 2.27 -0.04; Ru(s) -2.79 -2.40 0.01; Ru(s) -0.03 -2.44 -0.09; O(l) 3.93 2.94 1.20; O(l) -6.80 2.99 1.21; O(l) 2.51 5.36 1.18"}, "run_times": ["a search for a fragment's layers with the learned potential PET-MAD (137 atoms): 3,325 s on 16 vCPUs (AMD EPYC).", "anneals by molecular dynamics, and relaxations with a learned potential, and not DFT (108 atoms): 91 s on one shared H100.", "relaxations with a learned potential, and not DFT, 2 runs (108 to 143 atoms): 1 to 2 s each on one shared H100.", "rev-vdW-DF2 relaxation of a slab in our DFT code, 11 runs (108 to 143 atoms): 76 to 1,357 s each on 16 vCPUs (AMD EPYC, Intel Xeon).", "rev-vdW-DF2 single point on a slab in our DFT code, with a search for lower electronic states, 5 runs (108 atoms): 48 to 947 s each on 16 vCPUs (AMD EPYC).", "a search for a fragment's poses with the learned potential PET-MAD (135 atoms): 962 s on 16 vCPUs (AMD EPYC).", "a search for a fragment's poses among spectators with the learned potential PET-MAD, 2 runs (143 atoms): 1,299 to 2,121 s each on 16 vCPUs (AMD EPYC).", "a search for spectators' places around a held fragment with the learned potential PET-MAD (143 atoms): 91 s on 16 vCPUs (Intel Xeon).", "r²SCAN+rVV10 single point on a slab in our DFT code, with a search for lower electronic states, 4 runs (108 to 143 atoms): 284 to 620 s each on 16 vCPUs (AMD EPYC).", "optB88-vdW single point on a slab in our DFT code, with a search for lower electronic states, 4 runs (108 to 143 atoms): 93 to 606 s each on 16 vCPUs (AMD EPYC, Intel Xeon).", "RPBE single point on a slab in our DFT code, with a search for lower electronic states, 4 runs (108 to 143 atoms): 75 to 177 s each on 16 vCPUs (AMD EPYC, Intel Xeon).", "a run of our DFT code that needed more memory, 2 runs (143 atoms): 309 to 582 s each on 16 vCPUs (AMD EPYC, Intel Xeon).", "rev-vdW-DF2 single point on a slab in our DFT code, with a search for lower electronic states, 2 runs (143 atoms): 570 to 772 s each on 32 vCPUs (AMD EPYC).", "rev-vdW-DF2 force constants of an adsorbate by finite differences in our DFT code, 6 runs (143 atoms): 1,231 to 4,859 s each on 16 vCPUs (AMD EPYC, Intel Xeon).", "rev-vdW-DF2 relaxation with a molecule's height held in our DFT code, with the learned potential PET-MAD choosing the steps, 2 runs (143 atoms): 624 to 1,114 s each on 16 vCPUs (AMD EPYC)."]}